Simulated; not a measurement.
{"formula": "Ba2IrGa", "space_group": "R3m", "property": "optical response and colour of a metal", "method": {"name": "r²SCAN+rVV10", "program": "dft", "known_error": "In our tests on 21 metals, its reflectance near 633 nm missed the measured one by 4 percentage points in the median, but by 19 to 28 in copper, TiN and AuAl₂, and in an earlier test by 38 in VN."}, "notes": ["The spectrum is that of independent particles, without local fields or spin–orbit coupling. The free electrons' damping isn't calculated, but taken as 0.1 eV. The transitions between bands are smeared by 0.1 eV, and their lifetimes, which would smooth peaks and dips, are left out.", "A reflectance is a flat surface's at normal incidence, and the colour is that of its mirror reflection in daylight. They and ε are means over polarisations. The film is free-standing and has that mean ε, and the sunlight is AM1.5G. The sphere is far smaller than the wavelength, and a value for a range is a mean over photon energy. The dip is the lowest clear local minimum from 390 to 750 nm, and its place is only rough.", "These are the figures of the magnetic order that is given, and can change much with that order. The plasma energy and colour can be far off if the moments are false. Local fields would change ε most for light polarised perpendicular to its layers.", "The lowest plasmon is taken as the first energy at which ε₁ rises through zero with an ε₂ under 2, or under 5 if that zero is sharp. The strongest peak of energy loss can lie far higher. Over 8 eV ε₁ often grazes zero, so the plasmon can be many eV wide, and another zero could have counted. Its energy hasn't been tested against measurement."], "caution": "The crystal's structure or ground state is in some doubt; see the notes after the results.", "values": {"unscreened_plasma_energy_of_free_electrons_eV": 2.64, "least_unscreened_plasma_energy_over_polarisations_eV": 1.77, "polarisation_of_plasmon_and_onset": "across c", "lowest_plasmon_eV": 9.09, "interband_onset_eV": null, "reflectance_percent": {"450 nm": 46, "550 nm": 46, "633 nm": 44, "650 nm": 45}, "permittivity_at_633_nm": {"ε1": -0.09, "ε2": 11}, "dip_in_reflectance": {"wavelength_nm": 420, "reflectance_percent": 41}, "interband_ε2": {"0.5 eV": 36, "0.75 eV": 24, "1 eV": 19, "1.25 eV": 19, "1.5 eV": 17, "2 eV": 11, "3 eV": 6.8, "5 eV": 3.3}, "plasmonic_quality_−ε1/ε2_at_633_nm": 0.01, "colour_CIELAB": {"L*": 73, "a*": -3, "b*": -1, "C*": 3}, "sunlight_absorbed_by_an_opaque_piece_percent": 50, "daylight_through_a_10_nm_film_percent": 36, "width_of_hyperbolic_range_eV": 0.0, "absorption_of_a_small_sphere_in_water_um2_per_um3": {"400 to 700 nm": 24, "700 to 1350 nm": 8.3}, "mean_interband_ε2_from_800_to_2500_nm": 22}, "structure": {"cell": {"a": 4.382, "c": 26.139}, "sites": [["Ba", "3a", 0, 0, 0], ["Ba", "3a", 0, 0, 0.1659], ["Ir", "3a", 0, 0, 0.4161], ["Ga", "3a", 0, 0, 0.7497]], "relaxed_in": "r²SCAN+rVV10", "starting_structure": "a calculated one from the Open Quantum Materials Database"}, "ground_state": {"method": "r²SCAN+rVV10", "program": "dft", "energy_above_hull_meV_per_atom": 0, "magnetic_order": "ferromagnetic", "kind_of_order_is_decided_in_this_method": false}, "notes_on_the_results": {"notes": ["The free electrons' plasma energy is 2.64 eV (3.0 across c and 1.8 along c). The plasmon is given for light polarised across c, where the crystal conducts best. That polarisation's ε₁ first rises through zero at 1.01 eV, but with an ε₂ of 22 that is too damped to count as a plasmon. The lowest zero that is sharp, or has little loss, is the plasmon at 9.09 eV. By axis, the lowest plasmons are: none under 8 eV (a zero at 1.01 eV is too damped) across c and 5.18 eV (a zero at 0.30 eV is too damped) along c.", "For light polarised across c, the ε₂ of the transitions between bands is already over 1 at 0.3 eV, the lowest energy that is looked at, so no onset is given. A clear window, in which it stays under 1 just above the plasmon, is looked for only where the plasmon lies under 5 eV.", "At 633 nm, by axis, ε is −1.8 + 13i across c and 3.3 + 7.7i along c. Depending on the polarisation, it reflects 49% across c and 32% along c, a contrast of 17 points.", "Between 0.5 and 5 eV, a small sphere of it in water absorbs with its most prominent peak at 4.35 eV, where its cross-section for each volume is 113 μm² per μm³ and ε is −2.6 + 3.2i for the polarisation that absorbs most. The sphere's plasmon needs ε₁ near −3.5 and a small ε₂.", "From 1.34 eV to 3.67 eV, ε₁ is negative for one polarisation and positive for another, and that is the widest of several such stretches. But to count as hyperbolic it has to be larger in size than ε₂ in both, and no such range is 0.05 eV wide. Within that stretch it comes nearest at 3.17 eV, where ε is −4.1 + 6.7i across c and 4.4 + 7.2i along c.", "The remaining notes are on the crystal's structure and ground state.", "The magnetic order is undecided, since no order with opposed spins was tried. DFT often gives a metal weak moments that the real one lacks, so this one's may not be real.", "The moments vanish in a run with spin–orbit coupling, so the magnetic order that is given may exist only without it."]}, "run_times": {"this_property": ["r²SCAN+rVV10 single point with independent-particle optics (4 atoms, 1,728 k-points, 54 empty bands, spin-polarised): 6.4 min on 16 vCPUs (AMD EPYC)."]}}